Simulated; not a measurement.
{"formula": "La6NSe3S2", "space_group": "C2/m", "property": "orbital make-up of the electronic states", "method": {"name": "r²SCAN+rVV10, with Löwdin's projections of the states", "program": "our DFT code", "known_error": "In our tests on 61 crystals, our DFT code and VASP agreed within 0.05 eV on a centre and 1 point on a share nine times in ten, but another choice of orbitals often changes a share by 10 to 60% of itself, and typically moves a centre by 0.1 eV, or by 0.3 for an early metal's d and 0.7 for a metal's p."}, "notes": ["Our DFT code projects the states on free atoms' orbitals, made orthogonal by Löwdin's method, and our own script averages over energy, so counts and shares are approximate.", "A shell's centre is the mean energy of the middle 80% of its filled states, over all its element's atoms, and its marks are the means around their 10% and 90% points. Its count includes its share of the bonds, so a formally empty shell has one too.", "What a shell has below the lowest energy that is counted, as in the 2s bands of N, O and F, is left out, so its count can be short.", "Energies are from the Fermi level, and states are counted down to −12 eV. A shell may have gaps between its marks, so its centre is a mean and needn't be a level. Weight in a distant band can pull a mark far out, and the centre too.", "Densities of states are of both spins, and are converged to about 5%, except beside narrow peaks and in dips. Those at the Fermi level are averaged over about 0.1 eV, so beside a steep edge they take in its tail.", "The rest of the states lies in shells that aren't named, such as most elements' outer s, or in no orbital, as between the atoms. Most metals' empty p shells aren't projected on, so their neighbours' counts and shares take in part of that weight.", "The d shell of La is wide enough to take in part of the neighbours' states, so its weight in the filled states and at the Fermi level can be too high.", "The f shell of La is empty in the free atom, so its count is mixed in from other states, and its weight in the filled states and at the Fermi level depends much on the projection.", "These states are calculated without spin–orbit coupling, which would split Se 4p."], "structure": {"cell": {"a": 7.165, "b": 12.383, "c": 7.284, "beta": 109.1}, "sites": [["La", "4i", 0.237, 0, 0.7787], ["La", "8j", 0.2277, 0.1557, 0.2175], ["N", "2a", 0, 0, 0], ["Se", "2d", 0, 0.5, 0.5], ["Se", "4h", 0, 0.1731, 0.5], ["S", "4g", 0, 0.3341, 0]], "relaxed_in": "r²SCAN+rVV10", "starting_structure": "a calculated one from the Alexandria database"}, "values": {"filled_shells": {"La 5d": {"electrons_per_atom": 1.8, "centre_eV": -2.92, "lower_mark_eV": -5.1, "upper_mark_eV": -0.3}, "La 4f": {"electrons_per_atom": 0.2, "centre_eV": -2.46, "lower_mark_eV": -4.7, "upper_mark_eV": -0.2}, "N 2p": {"electrons_per_atom": 4.0, "centre_eV": -2.92, "lower_mark_eV": -3.6, "upper_mark_eV": -2.8}, "Se 4p": {"electrons_per_atom": 4.5, "centre_eV": -4.08, "lower_mark_eV": -5.1, "upper_mark_eV": -3.3}, "S 3p": {"electrons_per_atom": 4.4, "centre_eV": -4.71, "lower_mark_eV": -5.4, "upper_mark_eV": -3.7}}, "states_at_the_fermi_level_per_eV_per_atom": 0.41, "mean_states_per_eV_per_atom_in_ranges_from_the_fermi_level": {"−1.5 to 0 eV": 0.28, "−0.3 to 0 eV": 0.4, "0 to 0.3 eV": 0.39, "0 to 1.5 eV": 0.73}, "shares_at_the_fermi_level_percent": {"La 5d": 74, "La 4f": 15, "Se 4p": 4, "S 3p": 2, "N 2p": 1, "the rest": 5}, "states_at_the_fermi_level_per_eV_per_atom_of_its_element": {"La 5d": 0.61, "La 4f": 0.12, "N 2p": 0.038, "Se 4p": 0.059, "S 3p": 0.042}}, "ground_state": {"method": "r²SCAN+rVV10", "program": "our DFT code", "energy_above_hull_meV_per_atom": 24, "magnetic_order": "none"}, "notes_on_the_results": {"notes": ["Within 1.5 eV of the Fermi level the density of states, per eV and atom and averaged over about 0.1 eV, is highest (1.56) at the upper end of that range. Within 1.5 eV of the Fermi level it is lowest (0.050) at the lower end of that range."]}, "run_times": {"this_property": ["Our DFT code, r²SCAN+rVV10 single point with density of states (12 atoms, 180 k-points, 1,210-point k-mesh for the density of states): 62 s on 16 vCPUs (AMD EPYC)."]}}